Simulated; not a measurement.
{"formula": "InAl3Sb4", "space_group": "P-43m", "property": "a calculation that gave no result", "of": {"calculation": "a search for hops in a learned potential", "settings": {"ion": "Sb", "by": "interstitial"}}, "method": {"name": "a search for hops in a learned potential, for the crystal as relaxed in r²SCAN+rVV10", "program": "UPET 0.3.1, and the DFT code"}, "notes": ["The remaining notes are on the crystal's structure and ground state.", "Without spin–orbit coupling, a narrow gap in r²SCAN+rVV10 of a compound of Sb, Te, Hg or Tl can be too wide as well as too narrow.", "With spin–orbit coupling a gap in r²SCAN+rVV10 is usually too narrow, so it needn't be nearer the real one than the gap without."], "caution": "Some of these results are doubtful; see the notes after them.", "structure": {"cell": {"a": 6.245}, "sites": [["In", "1a", 0, 0, 0], ["Al", "3c", 0, 0.5, 0.5], ["Sb", "4e", 0.2582, 0.2582, 0.2582]], "relaxed_in": "r²SCAN+rVV10", "starting_structure": "an ordered model of a disordered alloy, made by putting other elements into a structure from the Materials Project or the Crystallography Open Database and relaxing it with the learned potential PET-OMat"}, "ground_state": {"method": "r²SCAN+rVV10", "program": "dft", "energy_above_hull_meV_per_atom": 6, "magnetic_order": "none"}, "notes_on_the_results": {"notes": ["No barrier is given for interstitial Sb, since the learned potential PET-MAD lets the extra Sb bond to another, as a neutral atom would and an ion wouldn't, so it may have missed the ion's own hops. So DFT had no sound path to calculate. The search ran in the learned potential PET-MAD, in a supercell of 64 atoms that repeats every 12.5 Å, with the crystal's lattice held. The interstitial and its saddles were then relaxed again in a cell of 256 atoms (21.6 Å), whose energies are given. The potential has no notion of charge. The interstitial can rest in several forms. Form A is a pair of Sb atoms 2.76 Å apart that share one Sb site. Form B, which is 0.06 eV lower, is at (0.20, 0.32, 0.60), with 1 Al at 2.54 Å and 2 Sb at 2.74 to 2.90 Å. Form C, which is 0.26 eV higher, is at (0.25, 0.25, 0.75), with 3 Al at 2.84 Å and 1 In at 2.98 Å. Form D, which is 0.27 eV higher, is a pair of Sb atoms 2.76 Å apart that share one Sb site. Energies are counted from the interstitial's lowest form. The interstitial's lowest hops are one from form A to form C, in which 2 atoms move together, by 2.48 and 1.51 Å, with its saddle at 0.46 eV; one from form B to form A, in which 2 atoms move together, by 2.14 and 1.51 Å, at 0.46 eV; one from form A to form C, in which 2 atoms move together, by 2.90 and 1.52 Å, at 0.47 eV; one from form B to form D, in which 2 atoms move together, by 1.59 and 1.54 Å, at 0.47 eV; one from form B to form C, of 1.12 Å, at 0.48 eV. Of 40 candidate hops, 23 were followed to a saddle. As the potential relaxes them, without DFT, the hops that it followed to a saddle cross the crystal in all three directions at 0.47 eV. That figure doesn't count as a value. As the potential relaxes it, a form of the interstitial has equivalent places 0.7 Å apart, which the search counts as one. No saddle was sought for the step between them, so if the path needs that step, the barrier may be higher. Every barrier, place, length and energy here, but the perfect crystal's, comes from structures that the learned potential relaxed and DFT didn't. In the supercell the potential has 0.43 eV for the saddle that limits its own easiest path, and on the same structures, with no atom moved, a second potential, PET-OMat, has 0.31 eV.", "In hindsight, the atoms don't move in step in the hop whose moves are 2.90 and 1.52 Å, though they're said to move together. At the top of its path, at least one of them has under a third of the fastest one's pace, for the length of its move."]}, "run_times": {"this_calculation": ["The learned potential PET-MAD, relaxations and nudged elastic bands for an interstitial's hops (65 atoms, at least 23 paths, minima and saddles relaxed again with 257 atoms): 54 min on 16 vCPUs (AMD EPYC)."]}}